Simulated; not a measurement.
{"formula": "PbZrO3", "space_group": "P2_1/c", "property": "Bader charges", "method": {"name": "r²SCAN, with Bader's analysis of the density", "program": "our DFT code", "known_error": "In our tests on over 100 crystals, our DFT code's and VASP's mean charges of an element differed by 0.01 e in the median, and by about 0.3 e at most, in perchlorates, where our DFT code's match a calculation with all the electrons."}, "notes": ["Sites are numbered by element in the order of the structure's list, and are given only where an element's atoms differ by 0.05 e or more.", "A Bader charge is not an oxidation state: in a salt it's usually smaller, and in an alloy it also counts how the atoms share the space.", "Our own script averages the atoms' charges, and gives any maximum of the density on a bond between two like atoms of a non-metal or metalloid to those atoms.", "The values leave out spin–orbit coupling.", "The remaining notes are on the crystal's structure and ground state.", "The gap in r²SCAN is typically 20 to 30% too narrow, by our tests.", "With spin–orbit coupling a gap in r²SCAN is usually too narrow, so it needn't be nearer the real one than the gap without."], "caution": "The crystal's structure or ground state is in some doubt; see the notes after the results.", "values": {"mean_charges_e": {"Pb": 1.35, "Zr": 2.66, "O": -1.34}, "charges_of_unlike_sites_e": {"O1": -1.29, "O2": -1.34, "O3": -1.38}, "mean_basin_volumes_Å3": {"Pb": 22.4, "Zr": 10.2, "O": 14.2}}, "structure": {"cell": {"a": 7.13, "b": 5.564, "c": 7.651, "beta": 98.37}, "sites": [["Pb", "4e", 0.1076, 0.2418, 0.1421], ["Zr", "4e", 0.4212, 0.743, 0.0788], ["O", "4e", 0.1504, 0.6442, 0.5758], ["O", "4e", 0.3155, 0.0755, 0.4554], ["O", "4e", 0.4572, 0.5822, 0.3315]], "relaxed_in": "r²SCAN", "starting_structure": "a calculated one from the Alexandria database"}, "ground_state": {"method": "r²SCAN", "program": "our DFT code", "energy_above_hull_meV_per_atom": 60, "magnetic_order": "none"}, "notes_on_the_results": {"notes": ["The remaining notes are on the crystal's structure and ground state.", "Another structure of this formula, a measured one (COD 2003071) in space group Pbam, lies 26 meV per atom below the crystal."]}, "run_times": {"this_property": ["Our DFT code, r²SCAN single point with Bader charges (20 atoms, 128 k-points): 15 s on 16 vCPUs (AMD EPYC)."]}}